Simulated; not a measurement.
{"formula": "Sc5SiS4", "space_group": "I4/m", "property": "orbital make-up of the electronic states", "method": {"name": "r²SCAN, with Löwdin's projections of the states", "program": "our DFT code", "known_error": "In our tests on 61 crystals, our DFT code and VASP agreed within 0.05 eV on a centre and 1 point on a share nine times in ten, but another choice of orbitals often changes a share by 10 to 60% of itself, and typically moves a centre by 0.1 eV, or by 0.3 for an early metal's d and 0.7 for a metal's p."}, "notes": ["Our DFT code projects the states on free atoms' orbitals, made orthogonal by Löwdin's method, and our own script averages over energy, so counts and shares are approximate.", "A shell's centre is the mean energy of the middle 80% of its filled states, over all its element's atoms, and its marks are the means around their 10% and 90% points. Its count includes its share of the bonds, so a formally empty shell has one too.", "Energies are from the Fermi level, and states are counted down to −17 eV. A shell may have gaps between its marks, so its centre is a mean and needn't be a level. Weight in a distant band can pull a mark far out, and the centre too.", "Densities of states are of both spins, and are converged to about 5%, except beside narrow peaks and in dips. Those at the Fermi level are averaged over about 0.1 eV, so beside a steep edge they take in its tail.", "The rest of the states lies in shells that aren't named, such as most elements' outer s, or in no orbital, as between the atoms. Most metals' empty p shells aren't projected on, so their neighbours' counts and shares take in part of that weight.", "The d shell of Sc is wide enough to take in part of the neighbours' states, so its weight in the filled states and at the Fermi level can be too high."], "values": {"filled_shells": {"Sc 3d": {"electrons_per_atom": 1.9, "centre_eV": -3.47, "lower_mark_eV": null, "upper_mark_eV": -0.3}, "Si 3p": {"electrons_per_atom": 3.4, "centre_eV": -2.39, "lower_mark_eV": -4.8, "upper_mark_eV": -1.8}, "S 3p": {"electrons_per_atom": 4.8, "centre_eV": -5.39, "lower_mark_eV": -6.6, "upper_mark_eV": -4.3}}, "states_at_the_fermi_level_per_eV_per_atom": 0.4, "mean_states_per_eV_per_atom_in_ranges_from_the_fermi_level": {"−1.5 to 0 eV": 0.2, "−0.3 to 0 eV": 0.35, "0 to 0.3 eV": 0.49, "0 to 1.5 eV": 0.82}, "shares_at_the_fermi_level_percent": {"Sc 3d": 85, "S 3p": 6, "Si 3p": 3, "the rest": 7}, "states_at_the_fermi_level_per_eV_per_atom_of_its_element": {"Sc 3d": 0.68, "Si 3p": 0.11, "S 3p": 0.057}}, "structure": {"cell": {"a": 8.34, "c": 5.26}, "sites": [["Sc", "2a", 0, 0, 0], ["Sc", "8h", 0.2035, 0.4022, 0], ["Si", "2b", 0, 0, 0.5], ["S", "8h", 0.0995, 0.6981, 0]], "relaxed_in": "r²SCAN", "starting_structure": "a calculated one from the Alexandria database"}, "ground_state": {"method": "r²SCAN", "program": "our DFT code", "energy_above_hull_meV_per_atom": 2, "magnetic_order": "none"}, "notes_on_the_results": {"notes": ["Part of Sc 3d lies far down, among the s bands, which pull its lower mark down to −8.9 eV, so that isn't given as a value.", "Within 1.5 eV of the Fermi level the density of states, per eV and atom and averaged over about 0.1 eV, is highest (1.35) at the upper end of that range. Within 1.5 eV of the Fermi level it is lowest (0.065) at the lower end of that range."]}, "run_times": {"this_property": ["Our DFT code, r²SCAN single point with density of states (10 atoms, 8×8×8 k-mesh, 15×15×15 k-mesh for the density of states): 24 s on 16 vCPUs (AMD EPYC)."]}}